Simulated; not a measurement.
{"formula": "K2GeF6", "space_group": "P-3m1", "property": "point defect", "of": {"defect": "F vacancy"}, "method": {"name": "DD-RSH-CAM supercell at one k-point, with the atoms held where r²SCAN left them after a search in PBEsol, and corrected for its size", "program": "VASP 6.6.1, with our DFT code for the band gap and the permittivities, and pydefect 0.10.1 for the correction", "known_error": "Seven anion vacancies' levels were 0.2 eV from measured ones on average."}, "notes": ["Charges from +1 to −1 were calculated, in a supercell of 54 atoms whose images lie 9.7 Å apart. There, at one mean-value k-point, away from Γ, VASP relaxed five defect structures with PBEsol, and then, with r²SCAN, the best at each charge that the defect held. A relaxation stops, often at its first step in the second functional, once it is predicted to gain under 4 meV more in the first or 8 meV in the second, and that gain is counted. One that runs out of steps may have up to 50 meV left. The size correction (after Kumagai and Oba) uses a static permittivity of 5.7 to 7.5 by axis.", "In our tests on seven alkali halides, DD-RSH-CAM's gap was within 0.45 eV of the measured one in five, and 0.8 and 1.3 eV too wide in the two fluorides. So this gap may be too wide, and levels may lie nearer one edge or both than is given.", "The remaining notes are on the crystal's structure and ground state.", "The gap of a halide in r²SCAN is typically 25 to 35% too narrow, by our tests."], "caution": "Some of these results are doubtful; see the notes after them.", "values": {"host_band_gap_eV": 13.48, "stable_charges": [1, 0, -1], "transition_levels": [{"charges": "+1/0", "above_valence_band_eV": 9.38, "below_conduction_band_eV": 4.09}, {"charges": "0/-1", "above_valence_band_eV": 9.71, "below_conduction_band_eV": 3.76}]}, "structure": {"cell": {"a": 5.61, "c": 4.614}, "sites": [["K", "2d", "1/3", "2/3", 0.2991], ["Ge", "1a", 0, 0, 0], ["F", "6i", 0.1539, 0.8461, 0.7805]], "relaxed_in": "r²SCAN", "starting_structure": "a measured one from the Crystallography Open Database"}, "ground_state": {"method": "r²SCAN", "program": "our DFT code", "energy_above_hull_meV_per_atom": 0, "magnetic_order": "none"}, "notes_on_the_results": {"notes": ["VASP then ran DD-RSH-CAM on three of the defect's structures and on the perfect cell, with the atoms held. Those are the states that were stable in r²SCAN or might become so, and the hybrid hasn't tested any other charge. The valence-band top is the perfect cell's highest level, moved by r²SCAN's step from its k-point to the true top, and the gap of 13.5 eV is DD-RSH-CAM's by our DFT code. DD-RSH-CAM's share of exact exchange falls from 100% at short range to 49% at long range, which is the inverse of the crystal's electronic permittivity, and is half way between at 0.3 Å.", "As the Fermi level rises through the gap, the defect's charge goes from +1 to 0, then −1. (+1/0) lies 9.38 eV above the valence-band top and 4.09 eV below the conduction-band bottom. (0/−1) lies 9.71 eV above the valence-band top and 3.76 eV below the conduction-band bottom.", "Counting from the valence-band top, the study from r²SCAN's energies, in HSE06's gap of 8.7 eV, has (+1/0) at 5.66 eV; (0/−1) at 6.21 eV. That puts (+1/0) 3.08 eV and (0/−1) 2.53 eV below HSE06's conduction-band bottom.", "At a charge of +1, its nearest Ge (at first 1.81 Å away) moves about 0.2 Å outwards. At a charge of 0, with one unpaired electron and 51% of the atoms' spin on one Ge, its nearest Ge (at first 1.81 Å away) moves about 0.05 Å inwards. At a charge of −1, its nearest Ge (at first 1.81 Å away) moves about 0.3 Å inwards.", "At a charge of −1, DD-RSH-CAM leaves a force of 1.4 eV/Å, net of any in the perfect cell, on an atom, so that state might gain up to some tenths of an eV by relaxing."]}, "run_times": {"this_property": ["Our DFT code, r²SCAN DFPT permittivity and Born charges with their ground state (9 atoms, 80 k-points, further k-points of its own for the field's response): 13 s on 4 vCPUs (AMD EPYC).", "Our DFT code, RPA@r²SCAN dielectric matrix at one q-point with its ground state (9 atoms, 9 k-points, 1,129 empty bands, 150 eV screening cutoff): 15 s on 16 vCPUs (AMD EPYC).", "Our DFT code, DD-RSH-CAM single point (9 atoms, 48 k-points): 17 s on 16 vCPUs (AMD EPYC).", "Our DFT code, DD-RSH-CAM's screened stand-in single point with band energies (9 atoms, 48 k-points, bands at 2 k-points): 20 s on 16 vCPUs (AMD EPYC).", "Our DFT code, r²SCAN single point (9 atoms, 80 k-points): 5 s on 4 vCPUs (AMD EPYC).", "Our DFT code, HSE06 single point with band energies (9 atoms, 48 k-points, bands at 2 k-points): 18 s on 16 vCPUs (AMD EPYC).", "Our DFT code, r²SCAN single point with band energies (9 atoms, 175 k-points, bands at 4 k-points): 7 s on 4 vCPUs (AMD EPYC).", "Our DFT code, r²SCAN DFPT Γ-point phonons, permittivity and Born charges with their ground state (9 atoms, 80 k-points, further k-points of its own for the field's response): 13 s on 16 vCPUs (AMD EPYC).", "pydefect, finite-size charge corrections, 6 runs: 2 to 3 s each on 4 vCPUs, summing to 15 s.", "Its runs, timed or not, include those on the perfect crystal, and the semilocal search for the defect's structures."]}}